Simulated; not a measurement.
{"formula": "C14H6K2O18Tb2", "space_group": "P-1", "property": "point defect", "of": {"defect": "N on O's site", "site": ["O", "2i", 0.4797, 0.9259, 0.2138]}, "method": {"name": "r²SCAN+rVV10 supercell at one k-point, searched from several starting structures in PBEsol, corrected for its size, and set against HSE06's band edges", "program": "VASP 6.6.1, with our DFT code for the band edges and the permittivity, and pydefect 0.10.1 for the correction", "known_error": "Twenty-four acceptors' levels were 0.26 eV from measured ones on average, and mostly too deep; formation energies were 0.5 eV off for Schottky and Frenkel pairs, nearly all in halides, and a like calculation of neutral oxygen vacancies was 0.8 eV off."}, "notes": ["A real Tb ion may take a hole itself, and turn tetravalent, so a state or level that has holes on other atoms may not be real.", "The remaining notes are on the crystal's structure and ground state.", "Tb is calculated as trivalent, with its 4f electrons held in the core, so their moment and levels are left out. Its PAW file is pslibrary's, regenerated with an added f projector that was set by agreement with VASP.", "Tb's filled 4f level can really lie above the anions' bands, and narrow the gap greatly.", "The gap in r²SCAN+rVV10 is usually too narrow, unless a real 4f level lies inside it."], "caution": "Some of these results are doubtful; see the notes after them.", "values": {"host_band_gap_eV": 4.53, "stable_charges": [1], "further_charges_may_be_stable": true, "transition_levels": [], "formation_energy_with_fermi_level_at_valence_band_top_eV": {"+1": -0.06}, "formation_energy_with_fermi_level_in_mid_gap_eV": 2.2, "growth_for_these_energies": {"chemical_potentials_from_elements_at_0_K_eV": {"N": -1.03, "O": -2.08}, "in_equilibrium_with": ["the phases into which the crystal would decompose, in its place", "elemental C", "N₂ gas at 1000 K and 1 bar", "solid CO₂ from the Materials Project", "solid H₂O from the Materials Project"]}}, "structure": {"cell": {"a": 6.619, "b": 7.488, "c": 10.797, "alpha": 100.44, "beta": 103.08, "gamma": 106.99}, "sites": [["K", "2i", 0.1317, 0.3765, 0.3966], ["Tb", "2i", 0.1313, 0.8463, 0.2467], ["H", "2i", 0.1344, 0.1754, 0.1102], ["H", "2i", 0.363, 0.2307, 0.2249], ["H", "2i", 0.4399, 0.7848, 0.9357], ["C", "2i", 0.0315, 0.4375, 0.045], ["C", "2i", 0.2964, 0.4799, 0.7259], ["C", "2i", 0.3682, 0.1316, 0.8067], ["C", "2i", 0.4004, 0.4858, 0.8671], ["C", "2i", 0.4346, 0.3246, 0.9042], ["C", "2i", 0.466, 0.6594, 0.964], ["C", "2i", 0.484, 0.0995, 0.5085], ["O", "2i", 0.0078, 0.2667, 0.9883], ["O", "2i", 0.1009, 0.5146, 0.1662], ["O", "2i", 0.1116, 0.3472, 0.6625], ["O", "2i", 0.1649, 0.0363, 0.7561], ["O", "2i", 0.2089, 0.1383, 0.1853], ["O", "2i", 0.3065, 0.1017, 0.4378], ["O", "2i", 0.3635, 0.759, 0.4089], ["O", "2i", 0.392, 0.6088, 0.6789], ["O", "2i", 0.4797, 0.9259, 0.2138]], "relaxed_in": "r²SCAN+rVV10", "starting_structure": "a measured one from the Crystallography Open Database"}, "ground_state": {"method": "r²SCAN+rVV10", "program": "our DFT code", "energy_above_hull_meV_per_atom": 98, "magnetic_order_without_4f_moments": "none"}, "notes_on_the_results": {"notes": ["Charges from +1 to −1 were calculated, in a supercell of 126 atoms whose images lie 11.3 Å apart. There, at one mean-value k-point, away from Γ, VASP relaxed twelve defect structures with PBEsol, and then, with r²SCAN+rVV10, the best at each charge that the defect held. A relaxation stops, often at its first step in the second functional, once it is predicted to gain under 4 meV more in the first or 8 meV in the second, and that gain is counted. One that runs out of steps may have up to 50 meV left. The size correction (after Kumagai and Oba) uses a static permittivity of 4.5 to 9.1 by axis. Of three sites it is on the one that is lowest at a charge of −1, by 0.06 and 0.33 eV in PBEsol. Its other charges were started only there, and on another site its levels may differ. Of the nine sites that O has, only three were calculated.", "Aligned by the mean electrostatic potential, HSE06's valence-band top lies 0.59 eV below r²SCAN+rVV10's, and its conduction-band bottom 0.48 eV above r²SCAN+rVV10's, whose gap is 3.46 eV with the supercell's settings. The 4f electrons of Tb are held in the core, so any band edge, level or trapping that they would bring is left out. Unless it is said below, a deep level stays put while those edges move, so its depth changes by that edge's shift.", "At a charge of −1, it has 1 C at 1.26 Å, where O had 1 C at 1.25 Å. At a charge of +1, it has 2 C at 1.21 to 1.40 Å, where O had 1 C at 1.25 Å, and lies 1.1 Å off the site, and one O atom has moved 1.6 Å off its site.", "By these energies the crystal can't form from H₂ and O₂ at 1000 K and 1 bar (−0.71 eV for H and −1.10 eV for O), so, of the growths that its competing phases allow, the one that needs the least of those gases is taken, whether or not it is the best. The competing phases have Tb only as trivalent, so a real phase with another valence could raise the defect's least cost. These energies put the crystal 98 meV per atom above its competing phases of other formulas, so it is taken as level with them, which narrows the chemical potentials' range or fixes them.", "The following capture's numbers are only for information, and aren't settled, since the energy of one of its two charges isn't. At a charge of −1 the defect can capture a hole from the valence-band top, which frees 3.09 eV. The atoms then move, by 2.8 amu^½ Å in mass-weighted distance, and give 0.85 eV to phonons, so the emission peaks at 2.24 eV. Of that relaxation, 0.33 eV is the correction for the cell's size, mostly for the ions' polarisation beyond it. The motion and its forces are only those within the cell. By the forces that set off that motion, the phonons' mean energy is 90 meV, and so the Huang–Rhys factor is 9.4. That makes the band 0.65 eV wide at half its height in the cold, and 0.67 eV at 300 K. The two states' parabolas cross 1.5 eV up, which is the classical barrier to capture without light. Any error in HSE06's gap passes into these energies. This capture is at the level (0/−1), 3.09 eV above the valence-band top and 1.44 eV below the conduction-band bottom. That isn't among the levels above, since the state at a charge of 0 misses being stable by 0.01 eV where it comes nearest. In that state, with one unpaired electron and 72% of the atoms' spin on one N, it has 1 C at 1.28 Å, where O had 1 C at 1.25 Å.", "At a charge of −1, but for the move of the conduction-band bottom to HSE06's, electrons are bound hardly more deeply than in the perfect crystal, if at all, and may lie on the host. So that charge isn't counted. Whether a charge more negative than +1 is stable isn't known, since that turns on an energy that this method can't give.", "These numbers aren't settled, and are only for information. With the Fermi level at the valence-band top, the formation energy came out at 3.05 eV at a charge of 0 and 6.14 eV at −1. Counted from the valence-band top, the runs put the level (+1/−1) at 3.10 eV.", "With the Fermi level less than 0.06 eV above the valence-band top its energy is below zero, so it would form until it had pushed the Fermi level back. No growth is in equilibrium with so unstable a crystal. Its own atoms' chemical potentials are on average 0.10 eV higher than those that are used, and one element's may be many times that, which would shift the formation energies, but not the levels.", "Only the nearest neighbours are listed, so longer bonds may be left out. HSE06 often makes so wide a gap too narrow, by a few tenths of an eV or, in the widest, by over 2 eV, so levels may lie further from one edge or both than is given, and one just inside the true gap may be missed. The edges' error also passes into the formation energies of charged states, and of those with a shallow or localised carrier."]}, "run_times": {"this_property": ["Our DFT code, r²SCAN single point, 2 runs (42 atoms): 6 s (24 k-points) and 17 s (96 k-points) on 16 vCPUs (Intel Xeon).", "Our DFT code, r²SCAN single point with band energies, 3 runs (42 atoms): from 13 s (60 k-points, bands at 4 k-points) to 24 s (24 k-points, bands at 91 k-points) on 16 vCPUs (Intel Xeon), summing to 52 s.", "Our DFT code, HSE06 single point with band energies (42 atoms, 18 k-points, bands at 3 k-points): 8.4 min on 16 vCPUs (Intel Xeon).", "Our DFT code, r²SCAN DFPT Γ-point phonons, permittivity and Born charges with their ground state (42 atoms, 24 k-points, 128-point k-mesh for the field's response in a reduced basis): 55 min on 16 vCPUs (Intel Xeon).", "pydefect, finite-size charge corrections, 13 runs: 2 to 3 s each on 4 vCPUs, summing to 36 s.", "Its runs, timed or not, include those on the perfect crystal, and any on an element, but not those behind its hull of competing phases."]}}